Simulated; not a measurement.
{"formula": "Sr2Zn2Si", "space_group": "C2/m", "property": "relaxed structure and formation energy", "method": {"name": "r²SCAN", "program": "dft", "known_error": "On alloys and other crystals with few anions or none in our tests, it missed measured formation enthalpies by 0.05 eV per atom and volumes by 1.5% on average. Its competing phases and elements may have used any of our builds. Put on one zero, their energies agreed within 0.13 meV per atom in nine of ten, but about one magnetic run in fifty ended in another state."}, "notes": ["A learned potential took the relaxation's first steps, and DFT finished it. No distortion of lower symmetry was looked for, except any that an order of spins or orbitals brings, so the crystal may be unstable against one.", "The hull is built from a list of measured and predicted phases of these elements, in the same method. Most of those were relaxed by a learned potential and then loosely by DFT, which in a few left the potential's cell as it was.", "The states at the Fermi level are averaged over about 0.1 eV.", "A label such as Sr1 counts that element's sites, in the structure's order.", "The formation energy is relative to fcc Sr (ferromagnetic in r²SCAN, unlike the real metal; the moments lower that metal by about 8 meV per Sr atom), hcp Zn and diamond Si.", "Our list of phases has no other structure of this formula, so none was compared."], "values": {"formation_energy_eV_per_atom": -0.36, "energy_above_hull_meV_per_atom": 38, "cohesive_energy_eV_per_atom": 2.6, "band_gap_eV": 0.0, "states_at_fermi_level_per_eV_per_atom": 0.41, "unenhanced_sommerfeld_coefficient_mJ_per_K2_per_mol_of_atoms": 0.97, "density_g_per_cm3": 4.17, "volume_Å3_per_atom": 26.64, "magnetic_order": "none", "dimensions_of_bonding": 3, "is_polar": false, "nearest_neighbours_Å": {"Zn–Si": 2.5, "Sr–Zn": 3.2, "Sr–Si": 3.25}, "neighbours": {"Sr1": "6 Zn at 3.20 to 3.49 Å, 2 Si at 3.25 Å and 8 Sr at 3.96 to 4.37 Å", "Sr2": "4 Si (2 at 3.31, 1 at 3.34 and 1 at 3.43 Å), 7 Zn at 3.32 to 3.53 Å and 8 Sr at 4.25 to 4.43 Å", "Zn1": "2 Si at 2.50 Å, 1 Zn at 2.57 Å and 6 Sr at 3.20 to 3.37 Å", "Zn2": "1 Si at 2.55 Å, 1 Zn at 2.83 Å (Si–Zn–Zn 118°) and 7 Sr at 3.21 to 3.53 Å", "Si": "3 Zn (2 at 2.50 and 1 at 2.55 Å) and 6 Sr at 3.25 to 3.43 Å"}, "lowest_mixture_of_other_formulas": [{"formula": "SrZn2", "space_group": "Imma", "share_of_atoms": 0.4, "formation_energy_eV_per_atom": -0.246, "structure_is_from": "the Materials Project"}, {"formula": "SrZnSi", "space_group": "P6_3/mmc", "share_of_atoms": 0.4, "formation_energy_eV_per_atom": -0.519, "structure_is_from": "the Materials Project"}, {"formula": "Sr2Si", "space_group": "Pnma", "share_of_atoms": 0.2, "formation_energy_eV_per_atom": -0.463, "structure_is_from": "the Materials Project"}], "energy_above_that_mixture_meV_per_atom": 38}, "structure": {"cell": {"a": 11.723, "b": 4.306, "c": 11.643, "beta": 114.97}, "sites": [["Sr", "4i", 0.101, 0, 0.3935], ["Sr", "4i", 0.2989, 0, 0.8647], ["Zn", "4i", 0.035, 0, 0.9092], ["Zn", "4i", 0.3936, 0, 0.3817], ["Si", "4i", 0.4312, 0, 0.1815]], "relaxed_in": "r²SCAN", "before_relaxation": {"source": "a calculated one from the Alexandria database", "space_group": "C2/m", "cell": {"a": 11.756, "b": 4.338, "c": 11.747, "beta": 115.32}, "sites": [["Sr", "4i", 0.0999, 0, 0.3934], ["Sr", "4i", 0.3002, 0, 0.8647], ["Zn", "4i", 0.0363, 0, 0.9095], ["Zn", "4i", 0.3896, 0, 0.3804], ["Si", "4i", 0.4298, 0, 0.1814]]}}, "notes_on_the_results": {"notes": ["The relaxed crystal is itself among the listed phases, one from Alexandria.", "No lower state came from starting with parallel spins."]}, "run_times": {"relaxation_and_ground_state": ["The learned potential PET-MAD, first guess at the structure, which DFT may not use (10 atoms): 11 s on 4 vCPUs (Intel Xeon).", "r²SCAN single point, 2 runs (10 atoms): 11 s (135 k-points, light settings) and 25 s (40 k-points, spin-polarised) on 4 vCPUs (AMD EPYC).", "r²SCAN single point, 3 runs (10 atoms): from 9 s (135 k-points, spin-polarised, light settings) to 11 s (400 k-points) on 16 vCPUs (AMD EPYC), summing to 31 s.", "r²SCAN relaxation (10 atoms, 180 k-points, 5 steps): 14 s on 16 vCPUs (AMD EPYC).", "r²SCAN single point with band energies (10 atoms, 200 k-points, bands at 278 k-points): 18 s on 16 vCPUs (AMD EPYC).", "Together these used 20 vCPU-minutes."]}}